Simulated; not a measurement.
{"material": "Fm-3m YH₂(111) on I4₁/amd YSi₂(103)", "family": "joints between two conductors", "design": {"substrate": "YSi2", "film": "YH2", "fit": 1}, "method": "One abrupt interface between two stoichiometric slabs in vacuum, at 0 K, with the film strained to the substrate. Indices are on the axes of each space group's standard setting. Each crystal was relaxed beforehand in r²SCAN+rVV10 in VASP. The learned potential PET-MAD ranked its faces and endings, and with D3 chose the arrangement, and but for magnetic metals and some other magnets set the film's thinning and inner displacements and each slab's far face, which DFT holds as they are. r²SCAN+rVV10 in our DFT code (PAW, 480 eV, dipole correction) relaxed up to 6 Å on each side of the interface, and the same atoms of each slab alone, for up to three pairs of endings. The values are those of the pair with the highest work of separation less the cost of its two cuts, which is the potential's less what the bare slabs gain in DFT.", "check_against_measurements": {"summary": "The works were compared with published values for 30 pairs. The 6 pairs of solid elements, whose values rest on estimated surface energies, were 0.27 J/m² off (root mean square), but the 24 of a metal on a carbide, nitride or boride, mostly measured as liquid drops and then raised by 28% (the median by which the solid metals' calculated surface energies exceed their liquids' measured surface tensions), were 1.3 J/m² too high on average, and their differences hardly beat predicting none (1.15 against 1.26 J/m²). The work functions of 41 faces, nearly all of elements, were 0.31 eV off, and 0.11 eV too low on average. Works between other compounds, and the distance, are unchecked. About a fifth of the library was added after this comparison: most of its magnets, ordered alloys and semimetals, every crystal of over 24 atoms, and those with Pr, Nd or a noble gas.", "properties": {"work of separation": {"bar": "missed, with an error in a change of 1.18 J/m², against a bar of 0.45 and 1.44 for predicting no change", "least_change_taken_as_resolved": "1.45 J/m²"}, "contact potential": {"bar": "missed, with an error in a change of 0.41 eV, against a bar of 0.30 and 0.82 for predicting no change", "least_change_taken_as_resolved": "0.45 eV"}}}, "warnings": ["Nothing tests how far the two crystals would react in time, or whether this interface could be grown. Other faces, endings or oxygen contents can give very different values."], "caution": "Some of these results are doubtful; see the notes after them.", "substrate": {"formula": "YSi2", "space_group": "I4_1/amd", "lattice_lengths_A": [3.953, 3.953, 14.593], "face": "(103)", "cells_in_the_ending": 1, "outer_planes_before_relaxing": "Si, YSi at 0.8 Å, YSi at 1.6 Å, Si at 2.3 Å", "on_the_relaxed_bare_face": "each element's outermost atom lies at a depth of 0.0 Å for Si and 0.9 Å for Y", "bare_work_function_eV": 4.31}, "film": {"formula": "YH2", "space_group": "Fm-3m", "lattice_lengths_A": [5.192, 5.192, 5.192], "face": "(111)", "cells_in_the_ending": 1, "outer_planes_before_relaxing": "H, Y at 0.7 Å, H at 1.5 Å, H at 3.0 Å", "on_the_relaxed_bare_face": "each element's outermost atom lies at a depth of 0.0 Å for H and 1.0 Å for Y", "note": "The lattice lengths are the unstrained crystal's, and the bare levels the strained film's.", "bare_work_function_eV": 2.95}, "fit": "13 cells of YH₂(111) on 4 of YSi₂(103), with [1-32] along [3-1-1], in 148.7 Å² and 252 atoms; the film is strained by −0.4% and −1.6% in the plane and +0.4% along its normal", "values": {"work_of_separation_J_per_m2": 1.42, "shortest_distance_across_A": 2.27, "contact_potential_eV": -1.36}, "standard_errors": {}, "definitions": {"work_of_separation_J_per_m2": "The energy to part the interface into two relaxed slabs, with the film still strained.", "shortest_distance_across_A": "The shortest distance between an atom of the substrate and one of the film.", "contact_potential_eV": "The film's work function less the substrate's, on the bare faces that join."}, "search": ["the learned potential PET-MAD, with D3's dispersion, relaxed 32 placings, and has a work of separation of 1.63 J/m² for this one", "YSi₂ ends, before relaxing and in one cell of its face, in Si, YSi at 0.8 Å, YSi at 1.6 Å, Si at 2.3 Å", "YH₂ ends, before relaxing and in one cell of its face, in H, Y at 0.7 Å, H at 1.5 Å, H at 3.0 Å"], "other_endings": [], "bonding": "shortest distance across 2.27 Å (H–Y, the film's atom first); contacts within 1.17 times their covalent radii and 0.7 Å of both atoms' shortest: H–Y 2.7 per nm² at 2.27–2.52 Å, Y–Si 14.8 per nm² at 2.70–3.40 Å", "structure": {"cell_A": [[1.976, 9.402, 0.0], [-15.811, 0.0, 0.0], [0.0, 0.0, 38.4]], "symbols": "Si Si Y Y Si Si Si Si Y Y Si Si Si Si Y Y Si Si Si Si Y Y Si Si Si Si Y Y Si Si Si Si Y Y Si Si Si Si Y Y Si Si Si Si Y Y Si Si Si Si Y Y Si Si Si Si Y Y Si Si Si Si Y Y Si Si Si Si Y Y Si Si Si Si Y Y Si Si Si Si Y Y Si Si Si Si Y Y Si Si Si Si Y Y Si Si H Y H H Y H H Y H H Y H H Y H H Y H H Y H H Y H H Y H H Y H H Y H H Y H H Y H H Y H H Y H H Y H H Y H H Y H H Y H H Y H H Y H H Y H H Y H H Y H H Y H H Y H H Y H H Y H H Y H H Y H H Y H H Y H H Y H H Y H H Y H H Y H H Y H H Y H H Y H H Y H H Y H H Y H H Y H H Y H H Y H H Y H H Y H H Y H H Y H H Y H H Y H H Y H", "substrate_atoms": 96, "positions_from_the_learned_potential_A": [[-11.86, 4.58, 7.49], [-11.86, 8.68, 8.06], [-9.89, 2.51, 8.34], [-9.89, 6.44, 8.95], [-11.86, 0.24, 8.89], [-11.86, 4.23, 9.75], [-11.86, 1.96, 10.52], [-11.86, 5.99, 11.29], [-11.86, 9.13, 11.27], [-9.88, 3.79, 12.06], [-9.88, 6.95, 12.03], [-11.86, 1.56, 12.79], [-9.88, 8.75, 13.53], [-11.85, 3.36, 14.3], [-11.84, 6.52, 14.3], [-9.87, 1.17, 15.1], [-9.88, 4.32, 15.08], [-9.85, 8.36, 15.82], [-9.84, 6.11, 16.56], [-11.82, 0.63, 17.46], [-11.87, 3.91, 17.31], [-11.88, 7.88, 17.94], [-9.9, 1.7, 18.28], [-9.94, 5.89, 18.86], [-7.91, 4.58, 7.49], [-7.91, 8.68, 8.06], [-5.93, 2.51, 8.34], [-5.94, 6.44, 8.95], [-7.9, 0.24, 8.89], [-7.91, 4.23, 9.75], [-7.91, 1.96, 10.52], [-7.91, 5.99, 11.29], [-7.91, 9.13, 11.27], [-5.93, 3.79, 12.06], [-5.93, 6.95, 12.03], [-7.91, 1.56, 12.79], [-5.93, 8.75, 13.53], [-7.92, 3.34, 14.3], [-7.89, 6.48, 14.29], [-5.93, 1.13, 15.08], [-5.9, 4.2, 15.05], [-5.94, 8.3, 15.82], [-5.9, 5.97, 16.54], [-7.9, 0.68, 17.44], [-7.92, 3.74, 17.3], [-7.76, 7.77, 17.96], [-5.91, 1.5, 18.5], [-6.01, 5.38, 18.8], [-3.96, 4.58, 7.49], [-3.95, 8.68, 8.06], [-1.98, 2.51, 8.34], [-1.98, 6.44, 8.95], [-3.95, 0.24, 8.89], [-3.96, 4.23, 9.75], [-3.96, 1.96, 10.52], [-3.96, 5.99, 11.29], [-3.96, 9.13, 11.27], [-1.98, 3.79, 12.06], [-1.98, 6.95, 12.03], [-3.95, 1.56, 12.79], [-1.98, 8.75, 13.53], [-3.82, 3.38, 14.34], [-3.97, 6.49, 14.26], [-2.0, 1.13, 15.0], [-1.96, 4.57, 15.25], [-2.03, 8.1, 15.84], [-1.92, 5.84, 17.4], [-4.03, 0.59, 17.33], [-3.96, 3.71, 17.34], [-4.03, 7.69, 17.95], [-1.99, 1.67, 17.91], [-0.38, 5.6, 19.15], [-0.01, 4.58, 7.49], [-0.0, 8.68, 8.06], [-13.84, 2.51, 8.34], [-13.84, 6.44, 8.95], [0.0, 0.24, 8.89], [-0.0, 4.23, 9.75], [-0.01, 1.96, 10.52], [-0.0, 5.99, 11.29], [-0.0, 9.13, 11.27], [-13.84, 3.79, 12.06], [-13.84, 6.95, 12.03], [0.0, 1.56, 12.79], [-13.83, 8.75, 13.53], [-0.1, 3.39, 14.29], [-0.0, 6.54, 14.27], [-13.8, 1.21, 15.1], [-13.85, 4.31, 15.01], [-13.77, 8.46, 15.81], [-13.83, 6.16, 16.44], [0.11, 0.71, 17.55], [0.09, 3.66, 17.17], [0.01, 8.07, 17.83], [-13.7, 1.78, 18.42], [-13.92, 5.8, 18.74], [-1.54, 7.36, 30.91], [-2.35, 5.43, 29.96], [-3.61, 7.11, 29.27], [-2.34, 5.42, 27.77], [-3.61, 7.1, 26.99], [-1.53, 7.34, 26.23], [-3.61, 7.11, 24.73], [-1.54, 7.34, 23.98], [-2.38, 5.4, 23.25], [-1.59, 7.42, 21.74], [-2.37, 5.42, 21.02], [-3.62, 7.23, 20.16], [-0.63, 0.12, 30.91], [0.54, 7.6, 29.96], [-0.72, 9.28, 29.27], [0.54, 7.59, 27.77], [-0.72, 9.27, 26.99], [-0.61, 0.11, 26.23], [-0.73, 9.28, 24.73], [-0.62, 0.13, 23.99], [0.57, 7.6, 23.31], [-0.64, 0.08, 21.73], [0.62, 7.46, 21.12], [-0.57, 9.06, 20.16], [-7.77, 6.63, 30.91], [-8.58, 4.7, 29.96], [-9.84, 6.39, 29.27], [-8.58, 4.7, 27.77], [-9.84, 6.38, 26.99], [-7.76, 6.62, 26.23], [-9.85, 6.36, 24.73], [-7.76, 6.62, 24.03], [-8.56, 4.65, 23.23], [-7.74, 6.72, 21.8], [-8.48, 4.71, 20.98], [-9.83, 6.31, 21.81], [-4.88, 8.8, 30.91], [-5.7, 6.87, 29.96], [-6.96, 8.56, 29.27], [-5.69, 6.87, 27.77], [-6.95, 8.55, 26.99], [-4.87, 8.79, 26.23], [-6.94, 8.54, 24.73], [-4.86, 8.8, 23.97], [-5.68, 6.86, 23.3], [-4.89, 8.78, 21.69], [-5.7, 6.89, 21.09], [-7.1, 8.4, 20.09], [-3.97, 1.57, 30.91], [-2.81, 9.04, 29.96], [-6.04, 1.32, 29.27], [-2.8, 9.04, 27.77], [-6.04, 1.32, 26.99], [-3.96, 1.55, 26.23], [-6.02, 1.32, 24.71], [-3.93, 1.56, 23.95], [-2.78, 9.05, 23.16], [-3.86, 1.59, 21.64], [-2.76, 9.11, 20.9], [-6.03, 1.31, 21.58], [-1.08, 3.74, 30.91], [-1.89, 1.81, 29.96], [-3.15, 3.49, 29.27], [-1.89, 1.81, 27.77], [-3.15, 3.49, 26.99], [-1.07, 3.72, 26.23], [-3.13, 3.48, 24.72], [-1.05, 3.73, 23.94], [-1.86, 1.8, 23.17], [-1.15, 3.64, 21.69], [-1.88, 1.77, 20.77], [-3.2, 3.52, 20.19], [-11.12, 8.08, 30.91], [-11.93, 6.15, 29.96], [-13.19, 7.83, 29.27], [-11.92, 6.15, 27.77], [-13.18, 7.83, 26.99], [-11.1, 8.06, 26.23], [-13.2, 7.82, 24.75], [-11.13, 8.05, 24.02], [-11.92, 6.09, 23.26], [-11.18, 8.07, 21.81], [-11.89, 6.04, 20.99], [-13.04, 7.83, 20.33], [-10.21, 0.85, 30.91], [-9.04, 8.32, 29.96], [-12.28, 0.6, 29.27], [-9.03, 8.32, 27.77], [-12.27, 0.6, 26.99], [-10.19, 0.83, 26.23], [-12.25, 0.57, 24.74], [-10.16, 0.81, 23.97], [-9.05, 8.29, 23.22], [-10.13, 0.72, 21.69], [-9.14, 8.21, 21.0], [-12.27, 0.51, 20.68], [-7.32, 3.02, 30.91], [-8.13, 1.09, 29.96], [-9.39, 2.77, 29.27], [-8.12, 1.08, 27.77], [-9.38, 2.77, 26.99], [-7.3, 3.0, 26.23], [-9.37, 2.74, 24.72], [-7.3, 2.97, 23.97], [-8.11, 1.07, 23.13], [-7.37, 2.95, 21.67], [-8.09, 1.03, 20.67], [-9.3, 2.76, 20.65], [-4.43, 5.19, 30.91], [-5.24, 3.26, 29.96], [-6.5, 4.94, 29.27], [-5.23, 3.25, 27.77], [-6.49, 4.94, 26.99], [-4.41, 5.17, 26.23], [-6.51, 4.91, 24.73], [-4.42, 5.16, 24.0], [-5.21, 3.22, 23.17], [-4.37, 5.19, 21.75], [-5.29, 3.26, 20.87], [-6.46, 4.94, 21.8], [-13.55, 2.29, 30.91], [-14.36, 0.36, 29.96], [0.19, 2.05, 29.27], [-14.35, 0.36, 27.77], [0.19, 2.04, 26.99], [-13.54, 2.28, 26.23], [0.2, 2.05, 24.73], [-13.5, 2.26, 24.0], [-14.34, 0.35, 23.24], [-13.49, 2.25, 21.78], [-14.35, 0.35, 21.0], [0.2, 2.0, 20.53], [-10.66, 4.46, 30.91], [-11.47, 2.53, 29.96], [-12.73, 4.22, 29.27], [-11.47, 2.53, 27.77], [-12.73, 4.21, 26.99], [-10.65, 4.45, 26.23], [-12.71, 4.2, 24.74], [-10.64, 4.41, 23.99], [-11.42, 2.47, 23.16], [-10.63, 4.31, 21.76], [-11.4, 2.42, 20.84], [-12.64, 4.1, 20.53], [-14.01, 5.91, 30.91], [-14.82, 3.98, 29.96], [-0.27, 5.66, 29.27], [-14.81, 3.98, 27.77], [-0.26, 5.66, 26.99], [-13.99, 5.89, 26.23], [-0.28, 5.66, 24.76], [-13.99, 5.86, 24.02], [-14.75, 3.9, 23.22], [-13.88, 5.83, 21.82], [-14.74, 3.89, 20.94], [-0.29, 5.62, 22.22]], "relaxed_positions_A": [[-11.86, 4.58, 7.49], [-11.86, 8.68, 8.06], [-9.89, 2.51, 8.34], [-9.89, 6.44, 8.95], [-11.86, 0.24, 8.89], [-11.86, 4.23, 9.75], [-11.86, 1.96, 10.52], [-11.86, 5.99, 11.29], [-11.86, 9.13, 11.27], [-9.88, 3.79, 12.06], [-9.88, 6.95, 12.03], [-11.86, 1.56, 12.79], [-9.88, 8.75, 13.53], [-11.85, 3.39, 14.31], [-11.87, 6.56, 14.3], [-9.87, 1.17, 15.08], [-9.89, 4.35, 15.08], [-9.87, 8.39, 15.83], [-9.87, 6.16, 16.58], [-11.86, 0.71, 17.43], [-11.87, 3.92, 17.3], [-11.91, 7.94, 17.96], [-9.91, 1.69, 18.31], [-9.94, 5.94, 18.88], [-7.91, 4.58, 7.49], [-7.91, 8.68, 8.06], [-5.93, 2.51, 8.34], [-5.94, 6.44, 8.95], [-7.9, 0.24, 8.89], [-7.91, 4.23, 9.75], [-7.91, 1.96, 10.52], [-7.91, 5.99, 11.29], [-7.91, 9.13, 11.27], [-5.93, 3.79, 12.06], [-5.93, 6.95, 12.03], [-7.91, 1.56, 12.79], [-5.93, 8.75, 13.53], [-7.91, 3.35, 14.32], [-7.9, 6.49, 14.28], [-5.93, 1.12, 15.06], [-5.9, 4.23, 15.07], [-5.94, 8.31, 15.82], [-5.92, 6.02, 16.57], [-7.89, 0.69, 17.45], [-7.93, 3.76, 17.27], [-7.79, 7.83, 17.94], [-5.9, 1.54, 18.51], [-6.06, 5.39, 18.83], [-3.96, 4.58, 7.49], [-3.95, 8.68, 8.06], [-1.98, 2.51, 8.34], [-1.98, 6.44, 8.95], [-3.95, 0.24, 8.89], [-3.96, 4.23, 9.75], [-3.96, 1.96, 10.52], [-3.96, 5.99, 11.29], [-3.96, 9.13, 11.27], [-1.98, 3.79, 12.06], [-1.98, 6.95, 12.03], [-3.95, 1.56, 12.79], [-1.98, 8.75, 13.53], [-3.84, 3.4, 14.33], [-3.99, 6.51, 14.24], [-1.99, 1.15, 15.0], [-1.98, 4.57, 15.25], [-2.03, 8.09, 15.82], [-1.95, 5.84, 17.53], [-4.03, 0.57, 17.36], [-3.98, 3.74, 17.33], [-4.02, 7.75, 17.93], [-2.0, 1.7, 17.95], [-0.37, 5.59, 19.23], [-0.01, 4.58, 7.49], [-0.0, 8.68, 8.06], [-13.84, 2.51, 8.34], [-13.84, 6.44, 8.95], [0.0, 0.24, 8.89], [-0.0, 4.23, 9.75], [-0.01, 1.96, 10.52], [-0.0, 5.99, 11.29], [-0.0, 9.13, 11.27], [-13.84, 3.79, 12.06], [-13.84, 6.95, 12.03], [0.0, 1.56, 12.79], [-13.83, 8.75, 13.53], [-0.1, 3.42, 14.3], [0.01, 6.52, 14.24], [-13.8, 1.19, 15.03], [-13.85, 4.32, 15.03], [-13.8, 8.51, 15.83], [-13.85, 6.2, 16.46], [0.09, 0.76, 17.59], [0.08, 3.74, 17.17], [-0.01, 8.05, 17.82], [-13.71, 1.8, 18.47], [-13.92, 5.81, 18.75], [-1.52, 7.35, 30.89], [-2.33, 5.42, 29.95], [-3.59, 7.11, 29.26], [-2.33, 5.42, 27.76], [-3.59, 7.1, 26.97], [-1.51, 7.34, 26.22], [-3.59, 7.11, 24.74], [-1.53, 7.34, 23.96], [-2.37, 5.39, 23.23], [-1.53, 7.44, 21.72], [-2.37, 5.43, 21.03], [-3.63, 7.25, 20.12], [-0.61, 0.12, 30.89], [0.55, 7.59, 29.95], [-0.71, 9.28, 29.26], [0.56, 7.59, 27.76], [-0.7, 9.27, 26.97], [-0.6, 0.1, 26.22], [-0.71, 9.27, 24.73], [-0.6, 0.12, 24.0], [0.58, 7.61, 23.3], [-0.63, 0.09, 21.72], [0.66, 7.46, 21.14], [-0.52, 9.02, 20.08], [-7.76, 6.63, 30.89], [-8.57, 4.7, 29.95], [-9.83, 6.38, 29.26], [-8.56, 4.7, 27.76], [-9.82, 6.38, 26.97], [-7.74, 6.61, 26.22], [-9.83, 6.36, 24.74], [-7.75, 6.61, 24.04], [-8.54, 4.64, 23.2], [-7.71, 6.71, 21.77], [-8.46, 4.72, 20.99], [-9.8, 6.31, 21.88], [-4.87, 8.8, 30.89], [-5.68, 6.87, 29.95], [-6.94, 8.55, 29.26], [-5.67, 6.86, 27.76], [-6.93, 8.55, 26.97], [-4.85, 8.78, 26.22], [-6.92, 8.53, 24.74], [-4.85, 8.78, 23.98], [-5.66, 6.85, 23.29], [-4.84, 8.8, 21.66], [-5.67, 6.91, 21.13], [-7.07, 8.4, 20.1], [-3.96, 1.57, 30.89], [-2.79, 9.04, 29.95], [-6.03, 1.32, 29.26], [-2.78, 9.03, 27.76], [-6.02, 1.32, 26.97], [-3.94, 1.55, 26.22], [-6.0, 1.31, 24.7], [-3.89, 1.57, 23.97], [-2.77, 9.05, 23.14], [-3.87, 1.61, 21.63], [-2.73, 9.11, 20.91], [-6.01, 1.32, 21.59], [-1.07, 3.74, 30.89], [-1.88, 1.81, 29.95], [-3.14, 3.49, 29.26], [-1.87, 1.8, 27.76], [-3.13, 3.48, 26.97], [-1.05, 3.72, 26.22], [-3.11, 3.49, 24.73], [-1.04, 3.73, 23.96], [-1.84, 1.8, 23.16], [-1.1, 3.69, 21.69], [-1.86, 1.82, 20.84], [-3.2, 3.55, 20.19], [-11.1, 8.08, 30.89], [-11.91, 6.15, 29.95], [-13.17, 7.83, 29.26], [-11.91, 6.14, 27.76], [-13.17, 7.82, 26.97], [-11.09, 8.06, 26.22], [-13.19, 7.82, 24.76], [-11.12, 8.05, 24.03], [-11.9, 6.09, 23.25], [-11.16, 8.07, 21.8], [-11.88, 6.05, 21.02], [-12.88, 7.88, 20.17], [-10.19, 0.84, 30.89], [-9.02, 8.32, 29.95], [-12.26, 0.6, 29.26], [-9.02, 8.31, 27.76], [-12.26, 0.59, 26.97], [-10.17, 0.83, 26.22], [-12.23, 0.57, 24.74], [-10.14, 0.79, 23.97], [-9.02, 8.27, 23.24], [-10.11, 0.73, 21.71], [-9.1, 8.23, 21.06], [-12.25, 0.49, 20.54], [-7.3, 3.01, 30.89], [-8.11, 1.08, 29.95], [-9.37, 2.77, 29.26], [-8.1, 1.08, 27.76], [-9.37, 2.76, 26.97], [-7.29, 3.0, 26.22], [-9.35, 2.74, 24.71], [-7.28, 2.97, 24.0], [-8.09, 1.08, 23.09], [-7.34, 2.96, 21.64], [-8.07, 1.03, 20.71], [-9.3, 2.75, 20.77], [-4.41, 5.18, 30.89], [-5.22, 3.25, 29.95], [-6.48, 4.94, 29.26], [-5.22, 3.25, 27.76], [-6.48, 4.93, 26.97], [-4.4, 5.17, 26.22], [-6.48, 4.91, 24.73], [-4.38, 5.16, 24.01], [-5.19, 3.23, 23.14], [-4.38, 5.2, 21.74], [-5.27, 3.28, 20.89], [-6.45, 4.94, 21.85], [-13.53, 2.29, 30.89], [-14.34, 0.36, 29.95], [0.21, 2.04, 29.26], [-14.34, 0.36, 27.76], [0.21, 2.04, 26.97], [-13.52, 2.27, 26.22], [0.23, 2.06, 24.73], [-13.49, 2.26, 24.01], [-14.32, 0.35, 23.25], [-13.44, 2.24, 21.8], [-14.31, 0.37, 21.06], [0.22, 2.0, 20.54], [-10.65, 4.46, 30.89], [-11.46, 2.53, 29.95], [-12.72, 4.21, 29.26], [-11.45, 2.53, 27.76], [-12.71, 4.21, 26.97], [-10.63, 4.44, 26.22], [-12.7, 4.2, 24.73], [-10.62, 4.41, 24.02], [-11.39, 2.48, 23.16], [-10.61, 4.33, 21.75], [-11.38, 2.41, 20.86], [-12.59, 4.1, 20.54], [-13.99, 5.91, 30.89], [-14.8, 3.98, 29.95], [-0.25, 5.66, 29.26], [-14.79, 3.97, 27.76], [-0.25, 5.65, 26.97], [-13.98, 5.89, 26.22], [-0.25, 5.67, 24.77], [-13.97, 5.88, 24.01], [-14.73, 3.9, 23.2], [-13.86, 5.81, 21.81], [-14.67, 3.86, 20.91], [-0.26, 5.7, 22.35]], "largest_force_eV_per_A": 0.047}, "notes_on_the_results": {"warnings": ["The joined cell has rearranged, moving an atom of Si in YSi₂ by 1.7 Å and an atom of H in YH₂ by 2.2 Å, and another search could end elsewhere."]}, "run_times": ["structure search with the learned potential PET-MAD and D3 (252 atoms): 451 s on 16 vCPUs (Intel Xeon).", "r²SCAN+rVV10 relaxation of a slab in our DFT code, 3 runs (96 to 252 atoms): 83 to 523 s each on 16 vCPUs (AMD EPYC, Intel Xeon).", "r²SCAN+rVV10 single point of a slab in our DFT code, 3 runs (96 to 252 atoms): 36 to 243 s each on 16 vCPUs (AMD EPYC)."]}